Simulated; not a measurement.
{"formula": "Na2NiInF7", "space_group": "Pnma", "property": "dielectric response", "method": {"name": "r²SCAN+U (U = 2.4 eV on Ni) finite displacements for the vibrations and the Born charges, by forces and Berry phases, and HSE06 perturbation theory for the electronic permittivity, at 0 K, in its magnetic order", "program": "dft", "known_error": "In our tests of this method on magnetic insulators in which HSE06 gave a value, most of them with a U, the electronic permittivity was typically 5% from the measured one (12 crystals, whose mean errors reached 10%), and the static one typically 7% (15, many measured at room temperature, whose mean errors reached 21%)."}, "notes": ["Perturbation theory here doesn't take r²SCAN with spin, so the electronic permittivity is HSE06's, on the same structure.", "The indices and the reflectance, at normal incidence, hold well below the gap and above the vibrations, and the polarisability is by Clausius and Mossotti's relation. A single permittivity is a mean over directions, and the single index and the reflectance follow from the mean electronic permittivity. The principal indices are listed lowest first, and the birefringence is their spread.", "Tensors have x along a and y in the plane of a and b, and a Born tensor is that of the atom at its site's listed position, with a row for each direction of the field. An element's sites are numbered in the structure's order.", "The listed frequencies are harmonic, at Γ and transverse, with each degenerate set given once. Stability away from Γ wasn't calculated.", "The remaining notes are on the crystal's structure and ground state.", "In our tests on five chlorides and bromides, the gap in r²SCAN with a U was up to 1.5 eV too narrow. We have tested no fluoride, whose gap may be several eV too narrow.", "r²SCAN+U can choose the wrong magnetic order, or give one to a crystal that really has none."], "caution": "Some of these results are doubtful; see the notes after them.", "values": {"static_permittivity": 6.81, "electronic_permittivity": 2.09, "ionic_permittivity": 4.72, "refractive_index": 1.45, "principal_refractive_indices": [1.44, 1.444, 1.454], "birefringence": 0.014, "reflectance_below_the_gap": 0.033, "electronic_polarisability_Å3_per_formula_unit": 8.89, "static_permittivity_tensor": [[6.25, 0, 0], [0, 5.61, 0], [0, 0, 8.58]], "electronic_permittivity_tensor": [[2.11, 0, 0], [0, 2.08, 0], [0, 0, 2.07]], "born_charges_e": [{"site": "Na1", "mean": 1.1, "tensor": [[1.14, -0.03, -0.01], [-0.01, 1.04, -0.11], [-0.03, -0.17, 1.12]]}, {"site": "Na2", "mean": 1.09, "tensor": [[0.97, 0, -0.07], [0, 1.16, 0], [-0.02, 0, 1.13]]}, {"site": "Ni", "mean": 2.05, "tensor": [[2.16, 0.19, -0.05], [0.28, 1.96, 0.39], [-0.02, 0.23, 2.02]]}, {"site": "In", "mean": 3.08, "tensor": [[3.24, 0, 0.2], [0, 3.08, 0], [0.31, 0, 2.93]]}, {"site": "F1", "mean": -1.06, "tensor": [[-0.93, 0, -0.15], [0, -1.46, 0], [-0.15, 0, -0.8]]}, {"site": "F2", "mean": -1.01, "tensor": [[-0.94, 0, 0.17], [0, -0.85, 0], [0.15, 0, -1.25]]}, {"site": "F3", "mean": -1.01, "tensor": [[-1.03, 0, 0.16], [0, -0.84, 0], [0.19, 0, -1.15]]}, {"site": "F4", "mean": -1.07, "tensor": [[-1.22, -0.29, 0.38], [-0.29, -0.98, 0.22], [0.4, 0.2, -1.01]]}, {"site": "F5", "mean": -1.05, "tensor": [[-1.08, 0.21, -0.29], [0.17, -1.07, 0.05], [-0.28, 0.08, -0.99]]}], "infrared_active_frequencies_cm-1": [72, 75, 76, 97, 98, 102, 102, 102, 122, 135, 136, 138, 140, 142, 146, 168, 168, 171, 179, 182, 185, 187, 189, 200, 219, 219, 222, 224, 225, 244, 249, 250, 255, 258, 258, 279, 285, 292, 299, 305, 313, 328, 333, 348, 349, 377, 384, 398, 411, 413, 425, 427, 455, 469, 474, 512, 529, 529], "permittivity_that_each_adds": [0.0, 1.04, 0.13, 0.03, 0.08, 0.05, 0.03, 0.01, 0.11, 0.19, 0.0, 0.02, 0.04, 0.01, 0.3, 0.13, 0.2, 0.26, 0.07, 0.04, 0.01, 0.0, 0.01, 0.24, 0.0, 0.0, 0.0, 0.39, 0.13, 0.0, 0.01, 0.08, 0.0, 0.0, 0.06, 0.02, 0.01, 0.01, 0.09, 0.14, 0.02, 0.03, 0.0, 0.0, 0.12, 0.04, 0.11, 0.08, 0.0, 0.0, 0.1, 0.14, 0.02, 0.04, 0.05, 0.02, 0.01, 0.02], "other_optical_frequencies_cm-1": [24, 67, 81, 87, 88, 98, 100, 102, 104, 106, 114, 115, 134, 136, 143, 147, 148, 162, 164, 168, 171, 176, 176, 181, 186, 190, 191, 192, 193, 194, 200, 208, 215, 219, 220, 223, 227, 231, 243, 262, 262, 262, 273, 277, 279, 302, 303, 307, 326, 336, 338, 345, 352, 362, 363, 371, 374, 383, 413, 426, 430, 438, 453, 459, 460, 472, 512, 520, 534, 534, 544], "highest_polar_longitudinal_frequency_cm-1": 551}, "structure": {"cell": {"a": 10.249, "b": 7.311, "c": 7.458}, "sites": [["Na", "4a", 0, 0, 0], ["Na", "4c", 0.232, 0.25, 0.2542], ["Ni", "4b", 0, 0, 0.5], ["In", "4c", 0.2279, 0.25, 0.7271], ["F", "4c", 0.0742, 0.25, 0.4894], ["F", "4c", 0.1387, 0.25, 0.9781], ["F", "4c", 0.3472, 0.25, 0.5055], ["F", "8d", 0.1325, 0.5528, 0.3119], ["F", "8d", 0.128, 0.509, 0.7022]], "relaxed_in": "r²SCAN+U (U = 2.4 eV on Ni)", "starting_structure": "a calculated one from the Materials Project"}, "ground_state": {"method": "r²SCAN+U", "program": "dft", "energy_above_hull_meV_per_atom": 0, "magnetic_order": "antiferromagnetic"}, "notes_on_the_results": {"notes": ["Of the 4.72 that the ions add to the mean permittivity, 1.04 comes from the vibration at 75 cm⁻¹ (kinetic energy 77% Na and 11% F) and 0.39 from that at 224 cm⁻¹ (57% F and 36% Na). The polar vibrations' mean frequency, weighted by what each adds and taken over inverse squares, is 123 cm⁻¹.", "The lowest optical vibration's kinetic energy is 64% F and 31% In, and the highest one's 98% F.", "The lowest vibration at Γ, at 24 cm⁻¹, is too near zero to tell whether the crystal would distort.", "The structure's symmetry forbids piezoelectricity.", "For comparison, the crystal was relaxed again and calculated wholly in PBEsol, with a U of 6.2 eV on Ni. Its volume there is 1.3% larger. Its gap on the k-mesh is then 4.29 eV. That gives a mean electronic permittivity of 2.27 and a static one of 7.56, with the lowest vibration at 27 cm⁻¹. That relaxation, and any run in PBEsol with phonons or Berry phases, count in this record's times, but not in its values."]}, "run_times": {"this_property": ["r²SCAN+U finite-difference Γ-point phonons with their ground state (44 atoms, 24 k-points, spin-polarised): 54 min on 16 vCPUs (Intel Xeon).", "r²SCAN+U single point with Berry-phase polarisation, 39 runs (44 atoms, 36 k-points, spin-polarised): 15 s to 2.9 min each on 16 vCPUs, summing to 58 min.", "HSE06 single point (44 atoms, 4 k-points, spin-polarised): 41 s on 16 vCPUs (Intel Xeon).", "HSE06 DFPT permittivity and Born charges with their ground state (44 atoms, 4 k-points, further k-points of its own for the field's response, spin-polarised): 15 min on 32 vCPUs (Intel Xeon).", "PBEsol+U single point, 2 runs (44 atoms, spin-polarised): 27 s (72 k-points) and 29 s (24 k-points) on 16 vCPUs.", "PBEsol+U relaxation (44 atoms, 24 k-points, spin-polarised, 5 steps): 19 s on 16 vCPUs (AMD EPYC).", "PBEsol+U single point with band energies, 2 runs (44 atoms, 72 k-points, spin-polarised): 57 s (bands at 5 k-points) and 84 s (bands at 56 k-points) on 16 vCPUs (Intel Xeon).", "PBEsol+U DFPT Γ-point phonons, permittivity and Born charges with their ground state (44 atoms, 3×3×3 k-mesh, further k-points of its own for the field's response, spin-polarised): 17 min on 16 vCPUs (Intel Xeon).", "Together these used 43 vCPU-hours."]}}